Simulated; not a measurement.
{"material": "amorphous SiO₂/largely crystalline HfO₂ with an oxide layer of 75% Dy and 25% Ge", "family": "dipole layers between amorphous silica and largely crystalline hafnia", "design": {"dopant": "Ge", "codopant": "Dy", "share": 75}, "added_cations_1e14_per_cm2": {"Dy": 5.44, "Ge": 1.81}, "method": "Learned potentials made this structure. NEP89 quenched the two films, and PET-MAD relaxed them, and then, with every mass set to 25 u, melted the middle of the stack at 5000 K, held it at 3200 K for 4.5 ps, cooled it to 1400 K in 9 ps and then to 100 K, and relaxed it. r²SCAN in our DFT code at 500 eV (PAW, Γ point, dipole correction) then relaxed it for up to 12 steps, towards 0.12 eV/Å. Atoms tagged 0 stayed where the potentials put them, and those tagged 2 moved as one body. The undoped stacks' and crystalline oxides' values were calculated beforehand in our DFT code, with the same PAW files. A threshold shift is the vacuum step of a blank, which is the same stack with a layer of HfO₂, less this stack's. The learned potential is poor for open 4f shells, so it melted Y in place of Dy, and only the DFT relaxation tells the two apart. There Dy is trivalent, with its 4f electrons held in the core, so their levels are left out of the gap.", "check_against_measurements": "This method missed its check: for six elements, differences between mean shifts were 0.32 V off, where 0.25 was allowed and predicting no change gives 0.44. That supports a large change's direction, and not its size. The other quantities are unchecked. Measured with Dy alone, in other stacks: about −0.25 V from a 1 nm cap, of which an unknown share reached the interface (Van Elshocht et al., Journal of Vacuum Science and Technology B 27, 209, 2009). No measured shift was compared for Ge.", "limits": "There is no silicon channel, gate metal or fixed charge, and the layer was put at the interface by hand. The potentials have no explicit long-range electrostatics. PET-MAD's energies favour large dipoles more than r²SCAN's do, so it probably exaggerates differences between layers. The slab's free faces can set its gap. The melt's height is fixed by an assumed volume for each oxide, which the added thickness mostly repeats.", "note": "This is one small glass. Its step scatters from glass to glass by 0.6 to 1.2 V, depending on the layer, so only the mean of many is a prediction. A state's shares are as our DFT code divides it among the atoms, and another division would give other shares.", "caution": "Some of these results are doubtful; see the notes after them.", "zero_of_the_shifts": "The blank only adds HfO₂ to HfO₂, which should shift nothing, yet its vacuum step lies 0.26 ± 0.05 V from that of the stack with no layer, for an unknown cause. So the zero of these shifts is unsure by about that much, and those from the blank were mostly more negative than the measured ones.", "threshold_shift_of_all_cells_V": {"mean": -0.312, "standard_error": 0.073, "cells": 125, "mean_from_the_stack_with_no_layer": -0.043}, "r2SCAN": {"vacuum_step_hafnia_less_silica_eV": -2.294, "slab_gap_eV": 2.645, "highest_filled_state_shares": {"O": 0.94, "Si": 0.06, "Hf": 0.0, "Ge": 0.0, "Dy": 0.0}, "lowest_empty_state_shares": {"O": 0.39, "Si": 0.0, "Hf": 0.6, "Ge": 0.01, "Dy": 0.0}, "threshold_shift_V": 1.267, "largest_force_left_eV_per_angstrom": 0.066, "dopants": {"Dy": {"effective_coordination_number": 5.41, "oxygen_bond_angstrom": 2.259, "share_of_its_oxygens_on_Si": 0.4, "share_of_its_oxygens_on_Hf": 0.72}, "Ge": {"effective_coordination_number": 4.54, "oxygen_bond_angstrom": 1.795, "share_of_its_oxygens_on_Si": 0.0, "share_of_its_oxygens_on_Hf": 1.0}}, "Si_O_Si_bridges": 41, "oxygens_on_one_Si": 13, "O_O_bonds": 0}, "structure_from_the_learned_potentials": {"cell_angstrom": [10.5, 10.5, 29.0], "elements": "O Si O Si O O O O O O Si O Si O O O O Si O Si O O O Si O O Si O O O O Si Si Si O O Si O Si O O O O O O O Si Si Si O Si O Si Si O Si O O O O Si O Si Si O O O O O O Si O O Hf O O O O O O O Hf O O Hf O O Hf Hf Hf Hf O O O O O Hf O O O O O Hf O Hf Hf Hf O Hf O Hf Hf O O O Hf O Hf Hf O O O O Hf O O O O O O Hf O O Hf O O Hf O O Hf Hf O O O O Ge Dy O O Dy O O O Dy Dy O O O O O O Ge Dy Dy O", "tags": "100011000101101101011011100110011111000111001110001001111000010000000100112112122211122211122211212112212121122112112112212212222112221121122211111111111111111111111", "positions_angstrom": [[1.46, 3.757, 9.573], [8.499, 0.38, 6.347], [6.005, 5.307, 7.94], [9.253, 5.872, 6.882], [7.044, 10.062, 12.464], [6.689, 3.846, 10.086], [2.183, 1.842, 8.128], [8.112, 10.235, 7.79], [0.698, 2.908, 6.208], [3.519, 7.429, 12.454], [9.8, 2.844, 7.055], [8.348, 4.241, 12.065], [1.031, 2.234, 9.196], [5.594, 0.103, 7.321], [4.424, 3.271, 14.597], [0.323, 10.433, 12.573], [1.512, 9.627, 7.797], [3.262, 7.912, 14.018], [10.091, 1.973, 8.391], [8.257, 8.012, 9.098], [4.186, 4.199, 9.35], [7.318, 10.379, 5.335], [6.649, 0.617, 9.912], [2.852, 4.315, 10.282], [6.644, 2.126, 12.039], [7.854, 5.862, 6.05], [1.434, 7.113, 6.033], [8.908, 1.152, 11.279], [2.782, 8.294, 9.8], [1.994, 0.681, 5.768], [9.397, 4.352, 7.421], [0.816, 9.002, 13.032], [10.444, 1.275, 11.768], [5.7, 4.251, 14.35], [10.24, 8.53, 14.189], [2.695, 6.84, 15.159], [5.011, 2.874, 6.132], [5.503, 6.865, 5.832], [4.252, 7.87, 5.84], [4.618, 8.498, 14.726], [1.091, 7.933, 11.843], [0.948, 1.297, 10.49], [9.069, 6.907, 8.146], [4.816, 9.271, 5.124], [6.769, 8.627, 8.781], [2.465, 5.871, 10.622], [6.895, 3.704, 11.716], [2.5, 8.381, 8.188], [2.096, 2.129, 6.524], [8.59, 2.023, 6.325], [2.48, 7.38, 11.151], [5.71, 4.23, 5.551], [5.738, 3.947, 8.816], [10.192, 8.998, 15.753], [8.946, 8.382, 10.406], [7.329, 0.765, 11.454], [7.174, 3.789, 15.014], [1.685, 7.072, 7.653], [0.053, 6.23, 5.914], [9.991, 10.393, 6.041], [1.025, 9.971, 6.267], [5.863, 4.495, 12.742], [6.66, 10.376, 8.503], [6.28, 5.552, 6.339], [3.852, 8.416, 7.307], [5.303, 1.534, 5.25], [3.381, 3.003, 6.098], [5.571, 2.79, 7.677], [1.128, 8.597, 5.438], [5.597, 5.636, 15.242], [5.718, 0.02, 5.698], [2.946, 6.941, 5.347], [10.372, 3.202, 19.418], [7.668, 8.821, 17.895], [6.401, 9.216, 22.056], [2.753, 0.416, 17.898], [8.291, 5.206, 20.133], [6.398, 3.969, 22.057], [7.952, 2.399, 19.694], [8.151, 3.643, 23.868], [8.15, 8.895, 23.869], [4.648, 5.084, 22.351], [3.024, 8.072, 18.159], [1.173, 0.244, 19.989], [9.682, 0.874, 19.617], [9.899, 9.218, 22.053], [1.157, 1.201, 23.816], [8.149, 10.332, 22.343], [7.45, 5.664, 16.393], [3.071, 1.26, 19.714], [4.497, 4.032, 18.551], [9.902, 1.243, 21.862], [4.651, 1.201, 23.815], [2.897, 3.97, 22.058], [8.174, 3.972, 17.473], [1.133, 7.914, 19.806], [4.651, 10.331, 22.344], [4.623, 0.007, 20.197], [1.148, 3.641, 23.876], [8.021, 7.892, 20.151], [2.214, 9.156, 13.865], [6.4, 6.494, 21.866], [2.899, 7.747, 23.447], [8.255, 6.764, 18.048], [2.899, 2.494, 23.443], [0.511, 1.811, 16.234], [9.9, 2.497, 23.444], [6.858, 0.237, 17.982], [1.41, 9.289, 18.158], [1.145, 8.894, 23.87], [1.15, 5.082, 22.35], [9.754, 7.088, 19.623], [6.775, 7.727, 16.245], [2.902, 1.247, 21.856], [9.748, 9.225, 18.673], [2.78, 6.687, 19.7], [4.645, 3.641, 23.871], [6.549, 6.579, 19.656], [0.712, 5.8, 16.019], [9.903, 3.966, 22.057], [8.143, 1.204, 23.813], [1.404, 5.254, 20.217], [1.156, 6.454, 23.82], [1.148, 10.334, 22.342], [8.04, 10.489, 20.294], [2.904, 6.497, 21.863], [2.898, 9.222, 22.061], [9.899, 6.493, 21.866], [8.152, 6.453, 23.821], [9.435, 2.129, 15.181], [6.327, 1.08, 19.743], [6.398, 1.244, 21.857], [4.651, 8.891, 23.869], [6.401, 7.745, 23.448], [2.558, 3.083, 18.956], [5.904, 5.448, 17.94], [9.9, 7.749, 23.445], [4.636, 5.565, 20.166], [5.832, 8.079, 18.637], [6.398, 2.496, 23.441], [8.152, 5.083, 22.348], [4.65, 6.451, 23.825], [2.171, 1.766, 15.114], [4.846, 2.545, 19.883], [0.285, 2.546, 12.713], [8.744, 3.835, 19.096], [2.327, 3.319, 13.52], [0.424, 7.827, 16.659], [3.106, 3.504, 11.625], [7.574, 1.915, 16.459], [9.269, 5.73, 15.476], [0.683, 10.195, 16.299], [0.996, 3.777, 16.879], [9.372, 3.929, 13.842], [4.569, 7.186, 16.636], [0.106, 5.679, 18.162], [8.641, 9.409, 16.044], [9.634, 1.362, 17.722], [5.268, 2.702, 17.278], [2.959, 5.416, 18.054], [0.919, 4.763, 14.338], [1.187, 4.256, 18.653], [4.184, 1.422, 15.915], [6.729, 9.332, 14.439], [6.13, 0.667, 15.307]]}, "structure_after_r2SCAN": {"cell_angstrom": [10.5, 10.5, 29.0], "elements": "O Si O Si O O O O O O Si O Si O O O O Si O Si O O O Si O O Si O O O O Si Si Si O O Si O Si O O O O O O O Si Si Si O Si O Si Si O Si O O O O Si O Si Si O O O O O O Si O O Hf O O O O O O O Hf O O Hf O O Hf Hf Hf Hf O O O O O Hf O O O O O Hf O Hf Hf Hf O Hf O Hf Hf O O O Hf O Hf Hf O O O O Hf O O O O O O Hf O O Hf O O Hf O O Hf Hf O O O O Ge Dy O O Dy O O O Dy Dy O O O O O O Ge Dy Dy O", "tags": "100011000101101101011011100110011111000111001110001001111000010000000100112112122211122211122211212112212121122112112112212212222112221121122211111111111111111111111", "positions_angstrom": [[1.43, 3.693, 9.606], [8.499, 0.38, 6.347], [6.005, 5.307, 7.94], [9.253, 5.872, 6.882], [7.064, 9.952, 12.313], [6.714, 3.73, 10.029], [2.183, 1.842, 8.128], [8.112, 10.235, 7.79], [0.698, 2.908, 6.208], [3.544, 7.357, 12.35], [9.8, 2.844, 7.055], [8.33, 4.267, 11.955], [1.026, 2.179, 9.185], [5.594, 0.103, 7.321], [4.428, 3.064, 14.463], [0.297, 10.308, 12.511], [1.512, 9.627, 7.797], [3.228, 7.804, 13.897], [10.091, 1.973, 8.391], [8.316, 8.079, 9.062], [4.186, 4.202, 9.301], [7.318, 10.379, 5.335], [6.624, 0.655, 9.884], [2.863, 4.231, 10.233], [6.749, 2.066, 12.053], [7.854, 5.862, 6.05], [1.434, 7.113, 6.033], [8.936, 1.08, 11.187], [2.818, 8.252, 9.78], [1.994, 0.681, 5.768], [9.397, 4.352, 7.421], [0.778, 8.852, 12.887], [10.471, 1.134, 11.663], [5.675, 4.063, 14.172], [10.186, 8.306, 13.987], [2.672, 6.69, 14.986], [5.011, 2.874, 6.132], [5.503, 6.865, 5.832], [4.252, 7.87, 5.84], [4.565, 8.397, 14.628], [1.08, 7.785, 11.721], [0.982, 1.14, 10.401], [9.069, 6.907, 8.146], [4.816, 9.271, 5.124], [6.788, 8.643, 8.821], [2.477, 5.776, 10.581], [6.914, 3.634, 11.638], [2.5, 8.381, 8.188], [2.096, 2.129, 6.524], [8.59, 2.023, 6.325], [2.497, 7.286, 11.066], [5.71, 4.23, 5.551], [5.738, 3.947, 8.816], [10.138, 8.796, 15.535], [9.088, 8.547, 10.288], [7.364, 0.706, 11.382], [7.164, 3.613, 14.788], [1.685, 7.072, 7.653], [0.053, 6.23, 5.914], [9.991, 10.393, 6.041], [1.025, 9.971, 6.267], [5.799, 4.384, 12.584], [6.66, 10.376, 8.503], [6.28, 5.552, 6.339], [3.852, 8.416, 7.307], [5.303, 1.534, 5.25], [3.381, 3.003, 6.098], [5.571, 2.79, 7.677], [1.128, 8.597, 5.438], [5.561, 5.448, 15.038], [5.718, 0.02, 5.698], [2.946, 6.941, 5.347], [10.377, 2.946, 19.107], [7.628, 8.608, 17.654], [6.388, 8.946, 21.703], [2.783, 0.184, 17.575], [8.29, 4.94, 19.805], [6.385, 3.7, 21.704], [7.934, 2.16, 19.363], [8.138, 3.373, 23.515], [8.138, 8.625, 23.516], [4.636, 4.814, 21.998], [3.027, 7.87, 17.882], [1.178, -0.002, 19.648], [9.649, 0.582, 19.274], [9.886, 8.948, 21.7], [1.144, 0.931, 23.463], [8.136, 10.062, 21.99], [7.467, 5.466, 16.122], [3.059, 1.04, 19.383], [4.502, 3.794, 18.245], [9.89, 0.973, 21.509], [4.638, 0.931, 23.462], [2.884, 3.701, 21.705], [8.22, 3.746, 17.146], [1.132, 7.662, 19.496], [4.638, 10.061, 21.991], [4.61, -0.21, 19.845], [1.135, 3.371, 23.523], [8.01, 7.646, 19.859], [2.157, 9.019, 13.752], [6.387, 6.224, 21.513], [2.886, 7.477, 23.094], [8.259, 6.549, 17.765], [2.886, 2.224, 23.09], [0.488, 1.585, 15.929], [9.887, 2.227, 23.091], [6.814, -0.004, 17.657], [1.424, 9.064, 17.872], [1.132, 8.624, 23.517], [1.137, 4.812, 21.997], [9.748, 6.867, 19.313], [6.775, 7.509, 15.994], [2.889, 0.978, 21.503], [9.739, 9.031, 18.413], [2.78, 6.438, 19.358], [4.633, 3.371, 23.518], [6.554, 6.313, 19.349], [0.747, 5.635, 15.769], [9.89, 3.696, 21.704], [8.13, 0.934, 23.46], [1.448, 4.965, 19.882], [1.143, 6.184, 23.467], [1.136, 10.064, 21.99], [7.976, 10.239, 19.937], [2.891, 6.227, 21.51], [2.885, 8.952, 21.708], [9.886, 6.223, 21.513], [8.139, 6.183, 23.468], [9.428, 1.926, 14.878], [6.286, 0.902, 19.377], [6.385, 0.974, 21.504], [4.638, 8.621, 23.516], [6.388, 7.475, 23.095], [2.563, 2.855, 18.576], [5.961, 5.164, 17.67], [9.887, 7.48, 23.092], [4.622, 5.303, 19.842], [5.799, 7.814, 18.368], [6.385, 2.226, 23.088], [8.139, 4.813, 21.995], [4.637, 6.181, 23.472], [2.177, 1.54, 14.881], [4.792, 2.354, 19.643], [0.336, 2.427, 12.566], [8.754, 3.576, 18.768], [2.352, 3.157, 13.37], [0.38, 7.636, 16.444], [3.192, 3.35, 11.512], [7.575, 1.69, 16.153], [9.296, 5.547, 15.233], [0.647, 9.99, 16.041], [0.977, 3.563, 16.557], [9.42, 3.806, 13.641], [4.575, 6.954, 16.425], [0.12, 5.452, 17.885], [8.599, 9.226, 15.819], [9.594, 1.155, 17.411], [5.331, 2.366, 17.094], [3.034, 5.225, 17.688], [0.967, 4.657, 14.078], [1.157, 3.992, 18.336], [4.192, 1.14, 15.673], [6.699, 9.114, 14.217], [6.132, 0.465, 15.015]]}, "notes_on_the_results": {"known_limit": "Where our DFT code holds a lanthanide's 4f shell in the core, it uses pslibrary's PAW files with an added f projector. That projector was set by agreement with VASP, so a repeat in VASP isn't wholly independent. "}, "run_times": ["melt and quench of 2 cells with the learned potential PET-MAD, 64 runs (165 atoms): 2,456 to 5,057 s each on 4 vCPUs (AMD EPYC, Intel Xeon).", "r²SCAN relaxation in our DFT code, 128 runs (165 atoms): 150 to 1,393 s each on 16 vCPUs (AMD EPYC, Intel Xeon).", "HSE06 single point in our DFT code, 3 runs (165 atoms): 461 to 1,679 s each on 16 vCPUs (AMD EPYC, Intel Xeon)."]}